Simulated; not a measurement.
{"formula": "MnGa2I2Br6", "space_group": "C2/m", "property": "altermagnetism and spin splitting", "method": {"name": "r²SCAN+U+rVV10 (U = 1.7 eV on Mn)", "program": "dft", "known_error": "Its classing of a given order agreed with a second analysis for all 137 antiferromagnets in our tests, so it is as sure as the calculated order and structure."}, "notes": ["The values leave out spin–orbit coupling.", "The remaining notes are on the crystal's structure and ground state.", "In our tests on five chlorides and bromides, the gap in r²SCAN with a U was up to 1.5 eV too narrow.", "With spin–orbit coupling a gap in r²SCAN+U+rVV10 is usually too narrow, so it needn't be nearer the real one than the gap without.", "r²SCAN+U+rVV10 can choose the wrong magnetic order, or give one to a crystal that really has none."], "caution": "The crystal's structure or ground state is in some doubt; see the notes after the results.", "values": {"is_altermagnet": false, "largest_spin_moment_within_a_sphere_μB": 4.55}, "structure": {"cell": {"a": 13.739, "b": 8.178, "c": 6.585, "beta": 90.9}, "sites": [["Mn", "2a", 0, 0, 0], ["Ga", "4i", 0.1732, 0, 0.6222], ["I", "4i", 0.1833, 0, 0.2381], ["Br", "4i", 0.3305, 0, 0.746], ["Br", "8j", 0.0801, 0.2223, 0.7526]], "relaxed_in": "r²SCAN+U+rVV10 (U = 1.7 eV on Mn)", "starting_structure": "a calculated one from the Open Quantum Materials Database"}, "ground_state": {"method": "r²SCAN+U+rVV10", "program": "dft", "energy_above_hull_meV_per_atom": 15, "magnetic_order": "antiferromagnetic"}, "notes_on_the_results": {"notes": ["In the calculated order, spins are opposed in all of the Mn–Mn pairs at 6.59 Å and in all at 7.99 Å. The real crystal's pattern can be another.", "It isn't an altermagnet, since a translation takes one spin's atoms to the other's, which makes the two spins' bands the same at every k-point. None of the orders that were searched is one.", "The remaining notes are on the crystal's structure and ground state.", "The crystal's relaxation moved far from the starting structure."]}}